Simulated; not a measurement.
{"material": "amorphous Si₃N₄", "defect": "Au in place of Si", "method": "These results are calculated by density functional theory, in the hybrid HSE06 unless a key names another functional. The film is modelled by 6 periodic cells, with no surface, which were chosen from 32 for a low energy, a wide gap and few dangling bonds. First learned NEP potentials quenched them from the melt at about 20 K/ps and a chosen density, with springs against gas molecules, and the learned PET-MAD-S 1.6 annealed those. r²SCAN then aged each by keeping whichever of over 100 local disturbances lowered it, and r²SCAN+rVV10 relaxed it to zero stress. Plain r²SCAN then relaxed its atoms once more. Each site is a random Si atom of a cell. The film only relaxes about the defect, and isn't melted or annealed with it, so an impurity that was there during growth may be bonded otherwise. Our plane-wave PAW DFT code relaxed each charge at fixed volume and spin, first in r²SCAN (500 eV) from distorted starts and from the neighbouring charges' structures, and then in HSE06 (450 eV) from the best of those, at Γ. Spin–orbit coupling and zero-point motion are left out. Charged cells have Kumagai and Oba's correction, and vertical levels that of Gake et al., both in our own code, with the film's dielectric constants from perturbation theory in r²SCAN, at Γ in one to three of its cells.", "known_error": "In our tests, mostly on vacancies, H and main-group guests in oxides and nitrides, a site's thermodynamic level in HSE06 moved by 0.05 eV in VASP at the same structures (root mean square), by 0.2 in a cell four times as large, and by 0.2 with 60% more starts, which moved a mean of six sites by 0.1. Most hardly moved, and a few by 1 eV or more. Those starts moved HSE06's vertical levels by 0.4 eV, and formation energies in both HSE06 and r²SCAN by 0.2, apart from two sites in Si₃N₄. Where we compared them, HSE06's gaps of such cells lay from about 1.5 eV under measured ones (SiO₂ and AlN) to about 1 over (Nb₂O₅), so whether a level near an edge is in a real film's gap isn't settled.", "check_against_measurements": "We found no measured level of an identified defect in an amorphous nitride. In HSE06, eleven vertical levels in amorphous oxides were 0.9 eV from measured absorption, photoemission and detrapping energies (root mean square), which misses our bar of 0.6, though an absorption also has the attraction that these leave out. The error in a change was 1.2 eV, against 2.1 for predicting none. HSE06's thermodynamic levels in two silicate glasses failed against redox potentials in melts: under 80% of pairs were in order, and changes were worse than predicting none. A melt compensates each charge and these cells don't, and the errors follow the defect's charge, by about 1 eV for each unit.", "definitions": "A level is the Fermi level at which two relaxed charges are equal in energy, whatever barrier lies between them. A vertical level keeps the atoms of its first charge, and has no attraction between electron and hole. Each method's edges are its own highest filled and lowest empty levels of the same cell with nothing added. They can be tail states, and they and the film's own traps can lie on the miscoordinated atoms that a fast quench leaves. U is the level at which a charge gains an electron less that at which it loses one. It is given only at sites where every carrier is on or beside the defect, and the spin on the Au changes in both steps with no bond between anions made or broken, so its mean needn't be the difference of the mean levels. A carrier counts as spread if under about half of it lies in a sphere of 15 atoms' volume. So small a cell can't hold a shallow, hydrogen-like state. A state with no unpaired electron is spin-restricted. Each method has its own state of each charge, which is the lowest that it found, except that one with a spread carrier has to be 0.7 eV lower to count, and one with a carrier trapped elsewhere 0.5 eV. Charges that weren't tried can be lower, as the film itself can trap further carriers. A bond is any contact within 0.45 Å of the covalent radii's sum that no third atom bridges at over 80°. Formation energies have the Fermi level at the method's own valence edge, and exchange atoms with fcc Au and Si. They leave out what the glass itself gained, where undoing the defect shows a gain. If the Au held all the change, its formal valence would be the charge plus 4. An atom's spin or share is that in its Voronoi cell.", "charges_tried": ["0", "−1", "−2", "−3"], "site": "3 of 6", "place_angstrom": [5.21, 1.77, 6.05], "bonds_of_the_Si_that_was_there_in_r2scan": "N at 1.68, N at 1.69, N at 1.70, N at 1.76 Å", "the_host_cells_atoms_by_number_of_bonds_in_r2scan": {"N": {"2": 2, "3": 58, "4": 4}, "Si": {"4": 46, "5": 2}}, "structure_before_relaxing_made_from_the_r2scan_host": {"lattice_angstrom": [[10.363, -0.041, -0.136], [-0.044, 10.863, -0.003], [-0.137, -0.004, 10.615]], "positions_angstrom": {"N1": [3.04, 2.51, 8.43], "N2": [-0.09, 9.05, 1.24], "N3": [1.96, 9.87, 6.26], "N4": [-0.07, 11.38, 4.75], "N5": [0.28, 3.41, 8.57], "N6": [6.81, 1.57, 6.49], "N7": [0.49, 6.35, 8.91], "N8": [5.92, 7.85, 3.99], "N9": [4.31, 0.57, 6.84], "N10": [3.05, 3.86, 4.14], "N11": [4.93, 1.54, 4.39], "N12": [10.06, 4.34, 0.41], "N13": [9.51, 6.53, 1.94], "N14": [2.11, 1.58, 4.83], "N15": [7.26, 5.48, 0.38], "N16": [8.99, 7.84, 4.51], "N17": [4.69, 0.67, 9.92], "N18": [4.78, 9.0, 10.05], "N19": [0.64, 0.8, 7.42], "N20": [9.69, 5.72, 6.24], "N21": [2.15, 7.24, 5.91], "N22": [6.83, 2.34, 9.8], "N23": [4.6, 6.34, 0.4], "N24": [0.63, 3.12, 2.92], "N25": [9.13, 1.8, 0.97], "N26": [2.05, 4.66, 6.71], "N27": [8.69, 7.51, 9.84], "N28": [7.23, 5.23, 6.66], "N29": [8.1, 3.93, 2.38], "N30": [4.66, 8.51, 6.81], "N31": [4.69, 3.41, 6.43], "N32": [3.4, 6.92, 8.5], "N33": [0.88, 5.75, 4.14], "N34": [4.54, 5.79, 5.53], "N35": [4.69, 3.61, 0.44], "N36": [1.81, 2.39, 0.62], "N37": [10.05, 8.76, 7.19], "N38": [7.55, 8.2, 1.79], "N39": [2.55, 10.18, 0.77], "N40": [6.65, 3.65, 4.76], "N41": [8.69, -0.62, 2.88], "N42": [6.31, 1.79, 1.8], "N43": [3.6, 1.41, 2.37], "N44": [8.1, 1.71, 3.92], "N45": [7.56, 7.81, 6.54], "N46": [8.73, 0.95, 8.56], "N47": [0.87, 8.62, 3.64], "N48": [9.04, 2.95, 6.47], "N49": [3.75, 7.38, 2.89], "N50": [0.96, 0.48, 2.42], "N51": [7.62, 5.99, 4.08], "N52": [3.59, 9.48, 4.52], "N53": [2.67, 10.45, 8.66], "N54": [5.63, 10.14, 2.57], "N55": [8.56, 5.0, 8.76], "N56": [6.17, 7.05, 8.76], "N57": [2.23, 7.42, 0.35], "N58": [7.39, 10.55, 0.2], "N59": [5.56, 5.2, 2.7], "N60": [2.22, 4.71, 9.71], "N61": [8.18, 10.38, 5.86], "N62": [0.71, 9.08, 9.41], "N63": [2.53, 4.99, 1.76], "N64": [6.62, 9.94, 8.14], "Si65": [9.86, 1.98, 7.73], "Si66": [3.51, 10.14, 10.1], "Si67": [7.54, 6.21, 9.46], "Si68": [3.42, 2.16, 3.93], "Si69": [7.61, 0.29, 7.33], "Si70": [-0.07, 7.1, 3.56], "Si71": [3.61, 1.02, 8.36], "Si72": [1.25, 0.56, 5.87], "Si73": [4.93, 6.43, 3.76], "Si74": [6.28, 8.32, 7.52], "Si75": [5.98, 10.22, 9.72], "Si76": [1.0, 5.84, 5.91], "Si77": [5.22, 0.94, 2.8], "Si78": [3.81, 9.92, 6.21], "Si79": [7.52, 7.58, 3.44], "Si80": [2.05, 8.69, 4.9], "Si81": [8.7, 0.21, 4.36], "Si82": [7.75, 2.52, 5.39], "Si83": [1.98, 3.71, 8.28], "Si84": [2.07, 6.41, 9.5], "Si85": [8.74, 4.54, 7.14], "Si86": [10.15, 4.77, 9.37], "Si87": [2.92, 3.82, 0.46], "Si88": [9.01, 7.86, 0.9], "Si89": [2.27, 0.89, 1.43], "Si90": [0.0, 9.91, 2.71], "Si91": [6.99, 4.6, 3.44], "Si92": [5.61, 5.08, 0.93], "Si93": [0.8, 1.6, 3.7], "Si94": [1.71, 4.5, 3.22], "Si95": [7.26, 9.9, 1.81], "Si96": [1.07, 9.98, 7.97], "Si97": [3.63, 7.11, 6.8], "Si98": [0.2, 2.86, 1.2], "Si99": [5.88, 4.57, 6.0], "Si100": [3.42, 4.32, 5.73], "Si101": [7.94, 2.22, 2.23], "Si102": [5.66, 2.2, 0.15], "Si103": [3.22, 6.58, 1.46], "Si104": [8.75, 5.05, 1.27], "Si105": [8.83, 8.81, 6.04], "Si106": [4.71, 7.31, 9.63], "Si107": [1.38, 8.93, 0.37], "Si108": [10.0, 7.84, 8.69], "Si109": [8.15, 6.4, 5.68], "Si110": [8.03, 1.26, 10.16], "Si111": [4.7, 8.87, 3.36], "Au112": [5.21, 1.77, 6.05]}}, "gap_in_hse06_ev": 4.19, "gap_in_r2scan_ev": 3.3, "levels": [{"charges": "0/−1", "above_valence_edge_in_hse06_ev": 1.25, "below_conduction_edge_in_hse06_ev": 2.94, "above_valence_edge_in_r2scan_ev": 0.68, "notes_on_hse06": ["Here a carrier lies mainly on the film's atoms beyond the defect's first neighbours at charge 0 and −1, in a trap that the film has anyway or that the defect made."]}, {"charges": "−1/−2", "above_valence_edge_in_hse06_ev": 2.1, "below_conduction_edge_in_hse06_ev": 2.08, "above_valence_edge_in_r2scan_ev": 1.55, "notes_on_hse06": ["Here a carrier lies mainly on the film's atoms beyond the defect's first neighbours at charge −1 and −2, in a trap that the film has anyway or that the defect made."]}, {"charges": "−2/−3", "above_valence_edge_in_hse06_ev": 2.71, "below_conduction_edge_in_hse06_ev": 1.48, "above_valence_edge_in_r2scan_ev": 2.18, "notes_on_hse06": ["Here a carrier lies mainly on the film's atoms beyond the defect's first neighbours at charge −2, in a trap that the film has anyway or that the defect made."]}], "vertical_levels": [{"from_charge": "−3", "to_charge": "−2", "above_valence_edge_in_hse06_ev": 2.01, "below_conduction_edge_in_hse06_ev": 2.18}], "states_in_hse06": [{"charge": "0", "unpaired_electrons": 1, "carriers": "some trapped elsewhere in the film", "lowest_of_the_charges_tried_at_fermi_levels": "below 1.25 eV", "formation_energy_in_r2scan_ev": 7.43, "bonds_of_the_added_Au": "N at 1.96, N at 2.08, N at 2.09, N at 2.36 Å", "atoms_with_most_spin": [{"atom": "N48", "spin": 0.64, "from_the_added_atom_angstrom": 3.8, "bonds": "Si at 1.71, Si at 1.72 Å"}, {"atom": "N6", "spin": 0.23, "from_the_added_atom_angstrom": 2.1, "bonds": "Si at 1.75, Si at 1.75, Au at 2.09 Å"}], "unpaired_electrons_tried_in_either_method": [1, 3], "starts": {"HSE06": 3, "r²SCAN": 17}, "largest_force_ev_per_angstrom": 0.021, "relaxed_positions_of_atoms_that_moved_over_0.15_angstrom": {"N1": [3.29, 2.57, 8.5], "N4": [-0.13, 11.57, 4.79], "N5": [0.42, 3.35, 8.65], "N6": [6.92, 1.8, 6.68], "N11": [5.09, 1.48, 4.33], "N22": [6.69, 2.21, 9.72], "N31": [4.7, 3.76, 6.64], "N40": [6.39, 3.75, 4.67], "N44": [7.76, 1.64, 3.89], "N48": [9.08, 2.92, 6.65], "Si68": [3.53, 2.11, 4.04], "Si71": [3.6, 0.95, 8.19], "Si82": [6.52, 2.12, 5.01], "Si99": [5.86, 4.74, 5.92], "Si102": [5.54, 2.12, 0.18], "Au112": [5.6, 2.71, 8.02]}}, {"charge": "−1", "unpaired_electrons": 2, "carriers": "some trapped elsewhere in the film", "lowest_of_the_charges_tried_at_fermi_levels": "above 1.25 eV and below 2.10 eV", "formation_energy_in_r2scan_ev": 8.11, "correction_included_in_hse06_ev": 0.1, "bonds_of_the_added_Au": "N at 2.02, N at 2.04, N at 2.20 Å", "atoms_with_most_spin": [{"atom": "N48", "spin": 0.56, "from_the_added_atom_angstrom": 3.5, "bonds": "Si at 1.70, Si at 1.71 Å"}, {"atom": "N6", "spin": 0.56, "from_the_added_atom_angstrom": 2.2, "bonds": "Si at 1.71, Si at 1.72, Au at 2.20 Å"}, {"atom": "Au112", "spin": 0.44}], "unpaired_electrons_tried_in_either_method": [0, 2], "starts": {"HSE06": 2, "r²SCAN": 26}, "largest_force_ev_per_angstrom": 0.025, "relaxed_positions_of_atoms_that_moved_over_0.15_angstrom": {"N4": [-0.13, 11.59, 4.79], "N6": [6.93, 1.71, 6.62], "N11": [5.09, 1.47, 4.32], "N31": [4.71, 3.81, 6.75], "N34": [4.49, 5.91, 5.44], "N40": [6.36, 3.74, 4.69], "N44": [7.76, 1.64, 3.88], "N48": [9.02, 2.89, 6.65], "Si68": [3.53, 2.11, 4.06], "Si71": [3.59, 0.99, 8.12], "Si82": [6.52, 2.1, 5.01], "Si99": [5.84, 4.73, 5.96], "Au112": [5.83, 2.86, 8.14]}}, {"charge": "−2", "unpaired_electrons": 1, "carriers": "some trapped elsewhere in the film", "lowest_of_the_charges_tried_at_fermi_levels": "above 2.10 eV and below 2.71 eV", "formation_energy_in_r2scan_ev": 9.66, "correction_included_in_hse06_ev": 0.52, "bonds_of_the_added_Au": "N at 2.04, N at 2.05, N at 2.52 Å", "atoms_with_most_spin": [{"atom": "N48", "spin": 0.45, "from_the_added_atom_angstrom": 3.6, "bonds": "Si at 1.69, Si at 1.70 Å"}, {"atom": "N6", "spin": 0.42, "from_the_added_atom_angstrom": 2.5, "bonds": "Si at 1.66, Si at 1.68, Au at 2.52 Å"}], "unpaired_electrons_tried_in_either_method": [1], "starts": {"HSE06": 2, "r²SCAN": 23}, "largest_force_ev_per_angstrom": 0.022, "relaxed_positions_of_atoms_that_moved_over_0.15_angstrom": {"N4": [-0.14, 11.6, 4.79], "N6": [6.96, 1.65, 6.56], "N11": [5.09, 1.46, 4.33], "N31": [4.68, 3.82, 6.8], "N34": [4.49, 5.91, 5.44], "N40": [6.34, 3.73, 4.69], "N44": [7.76, 1.63, 3.86], "N48": [8.99, 2.87, 6.64], "Si68": [3.54, 2.11, 4.07], "Si71": [3.64, 1.01, 8.13], "Si82": [6.54, 2.08, 5.01], "Au112": [5.83, 3.07, 8.31]}}, {"charge": "−3", "unpaired_electrons": 0, "carriers": "on or beside the defect", "lowest_of_the_charges_tried_at_fermi_levels": "above 2.71 eV", "formation_energy_in_r2scan_ev": 11.83, "correction_included_in_hse06_ev": 1.23, "bonds_of_the_added_Au": "N at 2.04, N at 2.06, N at 2.46 Å", "unpaired_electrons_tried_in_either_method": [0, 2], "starts": {"HSE06": 1, "r²SCAN": 20}, "largest_force_ev_per_angstrom": 0.027, "relaxed_positions_of_atoms_that_moved_over_0.15_angstrom": {"N4": [-0.13, 11.56, 4.77], "N5": [0.35, 3.33, 8.8], "N11": [5.08, 1.47, 4.3], "N22": [6.89, 2.4, 9.93], "N31": [4.67, 3.84, 6.82], "N34": [4.5, 5.91, 5.45], "N40": [6.34, 3.71, 4.7], "N44": [7.76, 1.62, 3.86], "N48": [9.22, 2.97, 6.55], "Si68": [3.53, 2.1, 4.07], "Si71": [3.56, 1.0, 8.09], "Si82": [6.52, 2.05, 5.04], "Au112": [5.87, 3.02, 8.28]}}]}